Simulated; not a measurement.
{"formula": "Y3ZrIr4", "space_group": "P4/mmm", "property": "optical response and colour of a metal", "method": {"name": "r²SCAN", "program": "dft", "known_error": "In our tests on 21 metals, its reflectance near 633 nm missed the measured one by 4 percentage points in the median, but by 19 to 28 in copper, TiN and AuAl₂, and in an earlier test by 38 in VN."}, "notes": ["The spectrum is that of independent particles, without local fields or spin–orbit coupling. The free electrons' damping isn't calculated, but taken as 0.1 eV. The transitions between bands are smeared by 0.1 eV, and their lifetimes, which would smooth peaks and dips, are left out.", "A reflectance is a flat surface's at normal incidence, and the colour is that of its mirror reflection in daylight. They and ε are means over polarisations. The film is free-standing and has that mean ε, and the sunlight is AM1.5G. The sphere is far smaller than the wavelength, and a value for a range is a mean over photon energy. The dip is the lowest clear local minimum from 390 to 750 nm, and its place is only rough.", "The lowest plasmon is taken as the first energy at which ε₁ rises through zero with an ε₂ under 2, or under 5 if that zero is sharp. The strongest peak of energy loss can lie far higher. Over 8 eV ε₁ often grazes zero, so the plasmon can be many eV wide, and another zero could have counted. Its energy hasn't been tested against measurement."], "values": {"unscreened_plasma_energy_of_free_electrons_eV": 4.3, "least_unscreened_plasma_energy_over_polarisations_eV": 3.3, "polarisation_of_plasmon_and_onset": "along c", "lowest_plasmon_eV": 11.77, "interband_onset_eV": null, "reflectance_percent": {"450 nm": 36, "550 nm": 45, "633 nm": 59, "650 nm": 60}, "permittivity_at_633_nm": {"ε1": -6.6, "ε2": 13}, "dip_in_reflectance": {"wavelength_nm": 430, "reflectance_percent": 35}, "interband_ε2": {"0.5 eV": 111, "0.75 eV": 57, "1 eV": 40, "1.25 eV": 27, "1.5 eV": 20, "2 eV": 12, "3 eV": 9.6, "5 eV": 12}, "plasmonic_quality_−ε1/ε2_at_633_nm": 0.53, "colour_CIELAB": {"L*": 74, "a*": 9, "b*": 13, "C*": 16}, "sunlight_absorbed_by_an_opaque_piece_percent": 39, "daylight_through_a_10_nm_film_percent": 41, "width_of_hyperbolic_range_eV": 0.0, "absorption_of_a_small_sphere_in_water_um2_per_um3": {"400 to 700 nm": 20, "700 to 1350 nm": 5.2}, "mean_interband_ε2_from_800_to_2500_nm": 44}, "structure": {"cell": {"a": 3.317, "c": 14.146}, "sites": [["Y", "1a", 0, 0, 0], ["Y", "2g", 0, 0, 0.2526], ["Zr", "1b", 0, 0, 0.5], ["Ir", "2h", 0.5, 0.5, 0.1283], ["Ir", "2h", 0.5, 0.5, 0.3906]], "relaxed_in": "r²SCAN", "starting_structure": "a calculated one from the Alexandria database"}, "ground_state": {"method": "r²SCAN", "program": "dft", "energy_above_hull_meV_per_atom": 24, "magnetic_order": "none"}, "notes_on_the_results": {"notes": ["The free electrons' plasma energy is 4.30 eV (3.3 across c and 5.8 along c). The plasmon is given for light polarised along c, where the crystal conducts best. That polarisation's ε₁ first rises through zero at 2.43 eV, but with an ε₂ of 6.7 that is too damped to count as a plasmon. The lowest zero that is sharp, or has little loss, is the plasmon at 11.77 eV.", "Up to 8 eV, the mean ε₂ of the transitions between bands has a local peak of 16 at 4.3 eV. For light polarised along c, the ε₂ of the transitions between bands is already over 1 at 0.3 eV, the lowest energy that is looked at, so no onset is given. A clear window, in which it stays under 1 just above the plasmon, is looked for only where the plasmon lies under 5 eV.", "At 633 nm, depending on the polarisation, it reflects 58% across c and 61% along c, a contrast of 2 points by the unrounded values.", "Between 0.5 and 5 eV, a small sphere of it in water absorbs with its most prominent peak at 2.28 eV, where its cross-section for each volume is 27 μm² per μm³ and ε is −3.0 + 7.6i for the polarisation that absorbs most. By 5 eV that cross-section has risen further, to 44. The sphere's plasmon needs ε₁ near −3.5 and a small ε₂.", "From 4.42 eV to 4.57 eV, ε₁ is negative for one polarisation and positive for another, and that is the widest of several such stretches. But to count as hyperbolic it has to be larger in size than ε₂ in both, and no such range is 0.05 eV wide. Within that stretch it comes nearest at 4.44 eV, where ε is −0.47 + 16i across c and 0.44 + 16i along c."]}, "run_times": {"this_property": ["r²SCAN single point with independent-particle optics (8 atoms, 507 k-points, 144 bands, k·p interpolation between the k-points): 2.0 min on 4 vCPUs (AMD EPYC)."]}}